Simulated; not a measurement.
{"formula": "VCoPd6", "space_group": "P4/mmm", "property": "relaxed structure and formation energy", "method": {"name": "r²SCAN", "program": "dft", "known_error": "On magnetic metals in our tests, it missed measured formation enthalpies by 0.08 eV per atom and volumes by 2% on average. Its competing phases and elements may have used any of our builds. Put on one zero, their energies agreed within 0.13 meV per atom in nine of ten, but about one magnetic run in fifty ended in another state."}, "notes": ["A learned potential took the relaxation's first steps, and DFT finished it. No distortion of lower symmetry was looked for, except any that an order of spins or orbitals brings, so the crystal may be unstable against one.", "The hull is built from a list of measured and predicted phases of these elements, in the same method. Most of those were relaxed by a learned potential and then loosely by DFT, which in a few left the potential's cell as it was.", "In our tests the cohesive energies of 22 transition metals missed by 0.4 eV per atom on average, and a compound carries its elements' errors in proportion.", "The states at the Fermi level are averaged over about 0.1 eV.", "A label such as Pd1 counts that element's sites, in the structure's order.", "Our list of phases has no other structure of this formula, so none was compared.", "r²SCAN puts the magnetic metals Cr, Fe and Co too low in energy beside many of their compounds, so one that has been made can seem unstable, most of all where that element is among its competing phases. In our tests, the formation energies of CoSb, Co₂P, Zr₂Co, HfCo₂, FeGe, FeSi and Cr₃Si lay about 0.1 to 0.2 eV per atom above measured ones, but those of Pt's alloys with Cr or Fe (CrPt₃, FePt, FePt₃ and Fe₃Pt) lay about as far below.", "r²SCAN can give a metal moments that are too large, or that the real one lacks, and can choose the wrong order."], "structure": {"cell": {"a": 3.861, "c": 7.715}, "sites": [["V", "1a", 0, 0, 0], ["Co", "1b", 0, 0, 0.5], ["Pd", "1c", 0.5, 0.5, 0], ["Pd", "1d", 0.5, 0.5, 0.5], ["Pd", "4i", 0, 0.5, 0.2472]], "relaxed_in": "r²SCAN", "before_relaxation": {"source": "a calculated one from the Alexandria database", "space_group": "P4/mmm", "cell": {"a": 3.878, "c": 7.786}, "sites": [["V", "1a", 0, 0, 0], ["Co", "1b", 0, 0, 0.5], ["Pd", "1c", 0.5, 0.5, 0], ["Pd", "1d", 0.5, 0.5, 0.5], ["Pd", "4i", 0, 0.5, 0.247]]}}, "values": {"formation_energy_eV_per_atom": -0.146, "energy_above_hull_meV_per_atom": 31, "cohesive_energy_eV_per_atom": 4.4, "band_gap_eV": 0.0, "states_at_fermi_level_per_eV_per_atom": 1.02, "unenhanced_sommerfeld_coefficient_mJ_per_K2_per_mol_of_atoms": 2.41, "density_g_per_cm3": 10.8, "volume_Å3_per_atom": 14.38, "magnetic_order": "antiferromagnetic", "kind_of_order_is_decided_in_this_method": true, "net_moment_μB_per_formula_unit": 0.0, "dimensions_of_bonding": 3, "is_polar": false, "nearest_neighbours_Å": {"Pd–Pd": 2.71, "V–Pd": 2.71, "Co–Pd": 2.73}, "neighbours": {"V": "12 Pd (8 at 2.71 and 4 at 2.73 Å) [cuboctahedron]", "Co": "12 Pd (4 at 2.73 and 8 at 2.74 Å) [cuboctahedron]", "Pd1": "8 Pd at 2.71 Å and 4 V at 2.73 Å [cuboctahedron]", "Pd2": "4 Co at 2.73 Å and 8 Pd at 2.74 Å [cuboctahedron]", "Pd3": "2 V at 2.71 Å, 8 Pd (2 at 2.71, 4 at 2.73 and 2 at 2.74 Å) and 2 Co at 2.74 Å [cuboctahedron]"}, "shortest_distances_of_other_pairs_Å": {"V–Co": 3.86, "V–V": 3.86, "Co–Co": 3.86}, "lowest_mixture_of_other_formulas": [{"formula": "VPd5", "space_group": "Cmmm", "share_of_atoms": 0.5, "formation_energy_eV_per_atom": -0.224, "structure_is_from": "Alexandria"}, {"formula": "VPd8", "space_group": "I4/mmm", "share_of_atoms": 0.375, "formation_energy_eV_per_atom": -0.173, "structure_is_by_analogy": true}, {"formula": "Co", "share_of_atoms": 0.125}], "energy_above_that_mixture_meV_per_atom": 31}, "notes_on_the_results": {"notes": ["The formation energy is relative to bcc V, ferromagnetic fcc Co (lower in r²SCAN than its usual form) and fcc Pd (ferromagnetic in r²SCAN, unlike the real metal; the moments lower that metal by about 10 meV per Pd atom)."]}, "run_times": {"relaxation_and_ground_state": ["The learned potential PET-OMat, first guess at the structure, which DFT may not use (8 atoms): 10 s on 4 vCPUs (AMD EPYC).", "r²SCAN single point, 12 runs: from 7 s (8 atoms, 384 k-points, light settings) to 99 s (16 atoms, 200 k-points, spin-polarised, light settings) on 4 vCPUs, summing to 6.7 min.", "r²SCAN single point, 6 runs (spin-polarised): from 23 s (16 atoms, 192 k-points, light settings) to 82 s (32 atoms, 100 k-points, light settings) on 16 vCPUs (Intel Xeon), summing to 5.2 min.", "r²SCAN relaxation, 3 runs (spin-polarised): from 14 s (8 atoms, 384 k-points, 6 steps) to 43 s (16 atoms, 160 k-points, 5 steps) on 16 vCPUs, summing to 77 s.", "r²SCAN relaxation (16 atoms, 160 k-points, spin-polarised, 6 steps): 4.5 min on 16 vCPUs (Intel Xeon).", "r²SCAN single point with band energies (16 atoms, 400 k-points, bands at 100 k-points, spin-polarised): 59 s on 16 vCPUs (Intel Xeon).", "Together these used 3.7 vCPU-hours."]}}